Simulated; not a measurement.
{"formula": "Cs2AgNbSe4", "space_group": "Fddd", "property": "refractive index and optical absorption", "method": {"name": "r²SCAN+rVV10 by independent particles, moved to HSE06's gap, without excitons, local fields, phonons or spin–orbit coupling", "program": "dft", "known_error": "In our tests on 54 crystals with direct gaps over 1.2 eV, it missed the refractive index measured below the gap by 3% on average, while Abbe numbers were about a quarter too high, and absorption near the edge was often only half the measured."}, "notes": ["The onsets share the error of HSE06's gap. In our tests on nine compounds of Cu with an early transition metal, HSE06 was usually too wide, by 0.3 eV on average, and in two such oxides of Ag it was within 0.25.", "Coordinates of k are in the reciprocal axes of the conventional cell.", "The remaining notes are on the crystal's structure and ground state.", "r²SCAN+rVV10 puts Cu's and Ag's filled d levels too high, so such a compound's gap is typically 0.6 to 1.1 eV too narrow, and can close."], "values": {"refractive_index_at_long_wavelengths": 2.25, "electronic_permittivity": 5.08, "refractive_index_at_589_nm": 2.44, "refractive_index_at_589_nm_by_polarisation": {"along a": 2.52, "along b": 2.42, "along c": 2.39}, "birefringence_at_long_wavelengths": 0.106, "birefringence_at_589_nm": 0.135, "abbe_number": 6.9, "onset_of_direct_absorption_at_1_per_μm_eV": 2.83, "onset_above_band_gap_eV": 0.16, "onset_of_direct_absorption_at_10_per_μm_eV": 3.07, "direct_absorption_at_589_nm_per_μm": 0, "efficiency_of_an_ideal_solar_cell_0.5_μm_thick_by_direct_absorption_percent": 6.3}, "structure": {"origin_choice": 2, "cell": {"a": 6.097, "b": 14.423, "c": 25.071}, "sites": [["Cs", "16g", 0.125, 0.125, 0.4442], ["Ag", "8a", 0.125, 0.125, 0.125], ["Nb", "8b", 0.125, 0.125, 0.625], ["Se", "32h", 0.0965, 0.2761, 0.9316]], "relaxed_in": "r²SCAN+rVV10", "starting_structure": "a measured one from the Crystallography Open Database"}, "ground_state": {"method": "r²SCAN+rVV10", "program": "dft", "energy_above_hull_meV_per_atom": 0, "magnetic_order": "none"}, "notes_on_the_results": {"notes": ["Every transition is moved up by 0.58 eV, which makes the least direct gap 2.80 eV, as in HSE06. The band gap in HSE06 is 2.67 eV, and without phonons nothing is absorbed between the two.", "The transition across r²SCAN+rVV10's least direct gap, at a point near k = (0.51, 0, 0.04), is weak: its Kane energy 2|p|²/m is 0.18 eV, as a mean over polarisations (0.00 along a, 0.53 along b and 0.00 along c). The first transition at that point whose mean Kane energy is 1 eV or more lies 1.48 eV higher.", "Some polarisation reaches 1 per μm at 2.80 eV, and at 3.02 eV all of them do, a spread of 0.22 eV. By axis, it is first reached at 3.02 eV along a, 2.80 eV along b and 2.85 eV along c.", "Up to 10 eV, the mean ε₂, smoothed, has 5 peaks, of which the lowest in energy and the most prominent are 4.8 at 3.3 eV, 5.3 at 4.3 eV, 6.8 at 5.3 eV and 4.7 at 6.8 eV.", "Sunlight (AM1.5G) offers 4.3 mA/cm² above the band gap of 2.67 eV, of which a film 500 nm thick on a mirror, with no reflection at its front, absorbs 2.9 by direct transitions. With only the radiative loss of a perfect absorber with that gap, a film's efficiency would be 6.3%."]}, "run_times": {"this_property": ["HSE06 single point with band energies (16 atoms, 24 k-points, bands at 1 k-point): 38 s on 32 vCPUs (AMD EPYC).", "r²SCAN+rVV10 single point with independent-particle optics, 2 runs (16 atoms, 40 k-points): 69 s (1 k-point for the optics, 43 empty bands) and 20 min (104 empty bands) on 4 vCPUs (AMD EPYC).", "Together these used 1.8 vCPU-hours."]}}